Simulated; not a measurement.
{"series": "Responses to fields and strains: ZrO2 with n Y on cation sites, n Sc on cation sites and n anion vacancies, in a cell of 32 formula units, stress-free", "what_changes": "the number n", "about": "These values are gathered from the members' own records, and the series may have further members that aren't given here. A pair of members is compared in the methods that have both. The methods disagree on it if two put it in opposite orders, each by more than any stated margin, and it's otherwise too close to tell if one is within that margin. Signs are counted likewise. A percentage is null where the mean size is within the margin. Agreement between methods doesn't show that they're right.", "quantities": [{"quantity": "the polar phase's mean static permittivity", "methods_and_checks": ["DFT, for one domain at 0 K, from structures that the learned potential PET-MAD proposed. Each functional has its own relaxations. Against measurements, the static permittivity of stress-free cells in r²SCAN+rVV10 had errors of −31 to +145% (8 values) in HfO2 and its alloys and −11 to +27% (6 values) in ZrO2 and its alloys."], "members": [{"member": "n = 0 (Zr32O64)", "r²SCAN+rVV10": 25.0, "r²SCAN": 25.8, "PBEsol": 26.4, "LDA": 24.5, "HSE06": 24.8}, {"member": "n = 1 (Zr30YScO63)", "r²SCAN+rVV10": 24.8, "r²SCAN": 25.6, "PBEsol": 26.1, "LDA": 24.5, "HSE06": 24.5}, {"member": "n = 2 (Zr28Y2Sc2O62)", "note": "Its own record lists a doubt. Of two searches for the stress-free polar phase, before any neutral vacancy was added, the less distorted cell was kept, which lay 16% of the way to another phase or variant. The other, at 41%, was 4 meV per formula unit lower in r²SCAN+rVV10.", "r²SCAN+rVV10": 26.6, "r²SCAN": 27.0, "PBEsol": 27.8, "LDA": 30.2, "HSE06": 25.8}], "agreement": {"margin": 0.3, "all methods": {"on_each_member's_sign": {"agree": 3, "disagree": 0}, "on_each_pair's_order": {"agree": 2, "disagree": 0, "too_close_to_tell": 1}}, "r²SCAN against r²SCAN+rVV10": {"on_each_member's_sign": {"agree": 3, "disagree": 0}, "on_each_pair's_order": {"agree": 2, "disagree": 0, "too_close_to_tell": 1}, "mean_difference": 0.667, "mean_absolute_difference_as_percent_of_the_mean_size": 2.6, "mean_absolute_difference_in_changes_between_members_as_percent_of_their_mean_size": 22.2}, "PBEsol against r²SCAN+rVV10": {"on_each_member's_sign": {"agree": 3, "disagree": 0}, "on_each_pair's_order": {"agree": 2, "disagree": 0, "too_close_to_tell": 1}, "mean_difference": 1.3, "mean_absolute_difference_as_percent_of_the_mean_size": 5.1, "mean_absolute_difference_in_changes_between_members_as_percent_of_their_mean_size": 11.1}, "LDA against r²SCAN+rVV10": {"on_each_member's_sign": {"agree": 3, "disagree": 0}, "on_each_pair's_order": {"agree": 2, "disagree": 0, "too_close_to_tell": 1}, "mean_difference": 0.933, "mean_absolute_difference_as_percent_of_the_mean_size": 5.8, "mean_absolute_difference_in_changes_between_members_as_percent_of_their_mean_size": 227.8}, "HSE06 against r²SCAN+rVV10": {"on_each_member's_sign": {"agree": 3, "disagree": 0}, "on_each_pair's_order": {"agree": 2, "disagree": 0, "too_close_to_tell": 1}, "mean_difference": -0.433, "mean_absolute_difference_as_percent_of_the_mean_size": 1.7, "mean_absolute_difference_in_changes_between_members_as_percent_of_their_mean_size": 33.3}}}, {"quantity": "the polar phase's e33, in C/m²", "methods_and_checks": ["DFT, for one domain at 0 K, from structures that the learned potential PET-MAD proposed. Each functional has its own relaxations. Signs are for an axis along the polarisation, as counted from the fluorite structure. This quantity wasn't checked against measurements in HfO2 or ZrO2."], "members": [{"member": "n = 0 (Zr32O64)", "r²SCAN+rVV10": -1.66, "r²SCAN": -1.48, "PBEsol": -1.56, "LDA": -1.78, "HSE06": -1.41}, {"member": "n = 1 (Zr30YScO63)", "r²SCAN+rVV10": -1.46, "r²SCAN": -1.27, "PBEsol": -1.37, "LDA": -1.6, "HSE06": -1.19}, {"member": "n = 2 (Zr28Y2Sc2O62)", "note": "Its own record lists a doubt. Of two searches for the stress-free polar phase, before any neutral vacancy was added, the less distorted cell was kept, which lay 16% of the way to another phase or variant. The other, at 41%, was 4 meV per formula unit lower in r²SCAN+rVV10.", "r²SCAN": -0.87, "PBEsol": -0.97, "LDA": -0.95, "HSE06": -0.77}]}, {"quantity": "the polar phase's d33 with its plane clamped, in pm/V", "methods_and_checks": ["DFT, for one domain at 0 K, from structures that the learned potential PET-MAD proposed. Each functional has its own relaxations. Signs are for an axis along the polarisation, as counted from the fluorite structure. This quantity wasn't checked against measurements in HfO2 or ZrO2."], "members": [{"member": "n = 0 (Zr32O64)", "r²SCAN+rVV10": -4.43, "r²SCAN": -3.9, "PBEsol": -4.29, "LDA": -4.76, "HSE06": -3.56}, {"member": "n = 1 (Zr30YScO63)", "r²SCAN+rVV10": -3.9, "r²SCAN": -3.37, "PBEsol": -3.79, "LDA": -4.28, "HSE06": -3.04}, {"member": "n = 2 (Zr28Y2Sc2O62)", "note": "Its own record lists a doubt. Of two searches for the stress-free polar phase, before any neutral vacancy was added, the less distorted cell was kept, which lay 16% of the way to another phase or variant. The other, at 41%, was 4 meV per formula unit lower in r²SCAN+rVV10.", "r²SCAN": -2.3, "PBEsol": -2.64, "LDA": -2.39, "HSE06": -1.96}]}, {"quantity": "the tetragonal phase's mean static permittivity", "methods_and_checks": ["DFT, for one domain at 0 K, from structures that the learned potential PET-MAD proposed. Each functional has its own relaxations. Against measurements, the static permittivity of stress-free cells in r²SCAN+rVV10 had errors of −31 to +145% (8 values) in HfO2 and its alloys and −11 to +27% (6 values) in ZrO2 and its alloys."], "members": [{"member": "n = 0 (Zr32O64)", "r²SCAN+rVV10": 48.7, "r²SCAN": 56.8, "PBEsol": 51.5, "LDA": 40.2, "HSE06": 52.3}, {"member": "n = 1 (Zr30YScO63)", "r²SCAN+rVV10": 43.9, "r²SCAN": 51.1, "PBEsol": 47.3, "LDA": 37.3, "HSE06": 47.8}, {"member": "n = 2 (Zr28Y2Sc2O62)", "note": "In HSE06 the tetragonal cell has distorted with the cell's own period, and only 57% of the Hf and Zr that could have eight bonds keep them. That can halve its permittivity. The other methods are in a less distorted form.", "r²SCAN+rVV10": 33.9, "r²SCAN": 41.0, "PBEsol": 36.6, "LDA": 33.3, "HSE06": 30.2}], "agreement": {"margin": 0.4, "all methods": {"on_each_member's_sign": {"agree": 3, "disagree": 0}, "on_each_pair's_order": {"agree": 3, "disagree": 0}}, "r²SCAN against r²SCAN+rVV10": {"on_each_member's_sign": {"agree": 3, "disagree": 0}, "on_each_pair's_order": {"agree": 3, "disagree": 0}, "mean_difference": 7.47, "mean_absolute_difference_as_percent_of_the_mean_size": 17.7, "mean_absolute_difference_in_changes_between_members_as_percent_of_their_mean_size": 6.8}, "PBEsol against r²SCAN+rVV10": {"on_each_member's_sign": {"agree": 3, "disagree": 0}, "on_each_pair's_order": {"agree": 3, "disagree": 0}, "mean_difference": 2.97, "mean_absolute_difference_as_percent_of_the_mean_size": 7.0, "mean_absolute_difference_in_changes_between_members_as_percent_of_their_mean_size": 4.7}, "LDA against r²SCAN+rVV10": {"on_each_member's_sign": {"agree": 3, "disagree": 0}, "on_each_pair's_order": {"agree": 3, "disagree": 0}, "mean_difference": -5.23, "mean_absolute_difference_as_percent_of_the_mean_size": 12.4, "mean_absolute_difference_in_changes_between_members_as_percent_of_their_mean_size": 53.4}, "HSE06 against r²SCAN+rVV10": {"on_each_member's_sign": {"agree": 3, "disagree": 0}, "on_each_pair's_order": {"agree": 3, "disagree": 0}, "mean_difference": 1.27, "mean_absolute_difference_as_percent_of_the_mean_size": 8.9, "mean_absolute_difference_in_changes_between_members_as_percent_of_their_mean_size": 51.4}}}, {"quantity": "the monoclinic phase's mean static permittivity", "methods_and_checks": ["DFT, for one domain at 0 K, from structures that the learned potential PET-MAD proposed. Each functional has its own relaxations. Against measurements, the static permittivity of stress-free cells in r²SCAN+rVV10 had errors of −31 to +145% (8 values) in HfO2 and its alloys and −11 to +27% (6 values) in ZrO2 and its alloys."], "members": [{"member": "n = 0 (Zr32O64)", "r²SCAN+rVV10": 19.8, "r²SCAN": 20.1, "PBEsol": 20.6, "LDA": 19.5, "HSE06": 19.2}, {"member": "n = 1 (Zr30YScO63)", "r²SCAN+rVV10": 19.4, "r²SCAN": 19.8, "PBEsol": 20.3, "LDA": 19.1, "HSE06": 19.0}, {"member": "n = 2 (Zr28Y2Sc2O62)", "r²SCAN+rVV10": 19.1, "r²SCAN": 19.5, "PBEsol": 19.9, "LDA": 18.7, "HSE06": 18.7}], "agreement": {"margin": 0.2, "all methods": {"on_each_member's_sign": {"agree": 3, "disagree": 0}, "on_each_pair's_order": {"agree": 2, "disagree": 0, "too_close_to_tell": 1}}, "r²SCAN against r²SCAN+rVV10": {"on_each_member's_sign": {"agree": 3, "disagree": 0}, "on_each_pair's_order": {"agree": 3, "disagree": 0}, "mean_difference": 0.367, "mean_absolute_difference_as_percent_of_the_mean_size": 1.9, "mean_absolute_difference_in_changes_between_members_as_percent_of_their_mean_size": 14.3}, "PBEsol against r²SCAN+rVV10": {"on_each_member's_sign": {"agree": 3, "disagree": 0}, "on_each_pair's_order": {"agree": 3, "disagree": 0}, "mean_difference": 0.833, "mean_absolute_difference_as_percent_of_the_mean_size": 4.3, "mean_absolute_difference_in_changes_between_members_as_percent_of_their_mean_size": 14.3}, "LDA against r²SCAN+rVV10": {"on_each_member's_sign": {"agree": 3, "disagree": 0}, "on_each_pair's_order": {"agree": 3, "disagree": 0}, "mean_difference": -0.333, "mean_absolute_difference_as_percent_of_the_mean_size": 1.7, "mean_absolute_difference_in_changes_between_members_as_percent_of_their_mean_size": 14.3}, "HSE06 against r²SCAN+rVV10": {"on_each_member's_sign": {"agree": 3, "disagree": 0}, "on_each_pair's_order": {"agree": 2, "disagree": 0, "too_close_to_tell": 1}, "mean_difference": -0.467, "mean_absolute_difference_as_percent_of_the_mean_size": 2.4, "mean_absolute_difference_in_changes_between_members_as_percent_of_their_mean_size": 28.6}}}]}